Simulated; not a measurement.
{"material": "Cu₂WS₄ on GaS", "family": "stacked monolayers of unlike semiconductors", "design": {"first": "GaS", "second": "Cu2WS4"}, "what": "The band offsets of one monolayer on another. The barrier for an electron is the second sheet's conduction edge less the first's, and for a hole the first's valence edge less the second's. Where a sheet's two faces are of different elements, the one named last faces the other sheet. A polar sheet's free structure may be given either way up. No sheet's stability was tested. Structures are Cartesian, in Å.", "method": "Each free sheet is relaxed in r²SCAN+rVV10 within its structure type, after a rough relaxation in PBEsol. Its band edges against the vacuum are HSE06's, with r²SCAN's shift by spin–orbit coupling. A slightly strained common cell, relaxed in r²SCAN+rVV10, adds the dipole that joining makes. It stands for a twisted or incommensurate stack, on which the spacing and binding depend. The sheets' mixing of states and screening of each other are left out, as are excitons, and an alloy is one ordered cell. All is in VASP, without spin polarisation.", "check_against_measurements": {"summary": "No barrier for electrons was scored against a measurement in this family. Five between dichalcogenides of Mo, W or Pt were missed by 0.07 eV on average (Baranowski 2017, Li 2021, Catanzaro 2023, Zhao 2024, Zhang 2025). The one that was found for another sheet, from MoS₂ into BN, is converted from two measurements for holes that disagree (Xing 2020, Huberich 2026), and the calculation is 1.3 eV under their mean. The barrier for holes failed its check, mostly through doubtful measurements that it missed by up to 2.8 eV, as from WSe₂ into SnS₂ (Zribi 2019). It was 0.4 to 0.5 eV too small into BN from three dichalcogenides (Ulstrup 2019, Sushko 2020, Magorrian 2022), and 0.4 too large from MoSe₂ into PbI₂ (Xiao 2020). From WS₂ into GaS it is 0.97 eV, against 0.58 for stoichiometric GaS and 0.92 for a sulphur-poor film (Lu 2021). The least change below is a guess from those misses. No binding energy was checked.", "properties": {"barrier for electrons": {"bar": "unchecked", "least_change_taken_as_resolved": "0.6 eV"}}, "failed": {"barrier for holes": "an error in a change of 1.12 eV, against a bar of 0.35 and 1.07 for predicting no change, mostly through three doubtful measurements among nine"}}, "caution": "Some of these results are doubtful; see the notes after them.", "first": {"name": "GaS", "formula": "GaS", "structure_type": "like GaSe, with pairs of bonded cations", "edges_against_the_facing_vacuum_eV": {"r2SCAN": {"valence": -6.477, "conduction": -3.628}, "HSE06": {"valence": -6.811, "conduction": -3.51}, "HSE06_with_spin_orbit_shift": {"valence": -6.807, "conduction": -3.509}}, "edges_in_this_cell's_zone": ["0.34 Å⁻¹ from Γ", "M"], "gap_eV": 3.297, "least_direct_gap_eV": 3.82, "vacuum_rise_from_far_to_facing_side_eV": 0.0, "before_relaxing": {"symbols": ["S", "Ga", "Ga", "S"], "cell": [[3.4958, 0.0, 0.0], [-1.7479, 3.027452, 0.0], [0.0, 0.0, 18.517846]], "positions": [[0.0, 2.018301, 7.0], [0.0, 0.0, 8.038923], [0.0, 0.0, 10.478923], [0.0, 2.018301, 11.517846]]}, "relaxed": {"symbols": ["S", "Ga", "Ga", "S"], "cell": [[3.574396, 0.0, 0.0], [-1.787198, 3.095518, 0.0], [0.0, 0.0, 18.595889]], "positions": [[-0.0, 2.063679, 7.0], [-0.0, 0.0, 8.078039], [-0.0, 0.0, 10.51785], [-0.0, 2.063679, 11.595889]]}}, "second": {"name": "Cu2WS4", "formula": "Cu2WS4", "structure_type": "tetrahedra that share edges", "edges_against_the_facing_vacuum_eV": {"r2SCAN": {"valence": -5.864, "conduction": -4.085}, "HSE06": {"valence": -6.38, "conduction": -3.859}, "HSE06_with_spin_orbit_shift": {"valence": -6.376, "conduction": -3.891}}, "edges_in_this_cell's_zone": ["0.82 Å⁻¹ from Γ", "0.06 Å⁻¹ from Γ"], "gap_eV": 2.485, "least_direct_gap_eV": 2.894, "vacuum_rise_from_far_to_facing_side_eV": 0.0, "before_relaxing": {"symbols": ["Cu", "S", "S", "W", "S", "S", "Cu"], "cell": [[5.444, 0.0, 0.0], [0.0, 5.444, 0.0], [0.0, 0.0, 16.394408]], "positions": [[2.722, 0.0, 8.197204], [1.296216, 1.296216, 7.0], [4.147784, 1.296216, 9.394408], [0.0, 0.0, 8.197204], [1.296216, 4.147784, 9.394408], [4.147784, 4.147784, 7.0], [0.0, 2.722, 8.197204]]}, "relaxed": {"symbols": ["Cu", "S", "S", "W", "S", "S", "Cu"], "cell": [[5.394878, 0.0, 0.0], [0.0, 5.394878, 0.0], [0.0, 0.0, 16.58232]], "positions": [[2.697439, 0.0, 8.29116], [1.288428, 1.288428, 7.0], [4.10645, 1.288428, 9.58232], [0.0, 0.0, 8.29116], [1.288428, 4.10645, 9.58232], [4.10645, 4.10645, 7.0], [0.0, 2.697439, 8.29116]]}}, "alignment": "type I, with both carriers lowest in Cu₂WS₄", "barriers_from_first_into_second_eV": {"electron": -0.315, "hole": -0.498}, "stack": {"principal_strains": [[0.0231, 0.0031], [-0.0031, -0.0216]], "spacing_A": 3.313, "rigid_binding_meV_per_A2": 12.12, "rise_of_second_sheet_by_the_dipole_eV": 0.067, "before_relaxing": {"symbols": ["S", "Ga", "Ga", "S", "S", "Ga", "Ga", "S", "S", "Ga", "Ga", "S", "S", "Ga", "Ga", "S", "S", "Ga", "Ga", "S", "S", "Ga", "Ga", "S", "S", "Ga", "Ga", "S", "S", "Ga", "Ga", "S", "S", "Ga", "Ga", "S", "S", "Ga", "Ga", "S", "S", "Ga", "Ga", "S", "S", "Ga", "Ga", "S", "S", "Ga", "Ga", "S", "S", "Ga", "Ga", "S", "S", "Ga", "Ga", "S", "Cu", "S", "S", "W", "S", "S", "Cu", "Cu", "S", "S", "W", "S", "S", "Cu", "Cu", "S", "S", "W", "S", "S", "Cu", "Cu", "S", "S", "W", "S", "S", "Cu", "Cu", "S", "S", "W", "S", "S", "Cu", "Cu", "S", "S", "W", "S", "S", "Cu"], "cell": [[10.756523, 0.0, 0.0], [-5.378262, 15.835059, 0.0], [0.0, 0.0, 24.580209]], "positions": [[3.585508, 10.556705, 7.0], [3.585508, 12.668047, 8.078039], [3.585508, 12.668047, 10.51785], [3.585508, 10.556705, 11.595889], [5.378262, 7.389694, 7.0], [5.378262, 9.501035, 8.078039], [5.378262, 9.501035, 10.51785], [5.378262, 7.389694, 11.595889], [7.171016, 4.222682, 7.0], [7.171016, 6.334023, 8.078039], [7.171016, 6.334023, 10.51785], [7.171016, 4.222682, 11.595889], [8.96377, 1.05567, 7.0], [8.96377, 3.167012, 8.078039], [8.96377, 3.167012, 10.51785], [8.96377, 1.05567, 11.595889], [-0.0, 10.556705, 7.0], [-0.0, 12.668047, 8.078039], [-0.0, 12.668047, 10.51785], [-0.0, 10.556705, 11.595889], [1.792754, 7.389694, 7.0], [1.792754, 9.501035, 8.078039], [1.792754, 9.501035, 10.51785], [1.792754, 7.389694, 11.595889], [3.585508, 4.222682, 7.0], [3.585508, 6.334023, 8.078039], [3.585508, 6.334023, 10.51785], [3.585508, 4.222682, 11.595889], [5.378262, 1.05567, 7.0], [5.378262, 3.167012, 8.078039], [5.378262, 3.167012, 10.51785], [5.378262, 1.05567, 11.595889], [1.792754, 13.723717, 7.0], [7.171016, 0.0, 8.078039], [7.171016, 0.0, 10.51785], [1.792754, 13.723717, 11.595889], [-3.585508, 10.556705, 7.0], [-3.585508, 12.668047, 8.078039], [-3.585508, 12.668047, 10.51785], [-3.585508, 10.556705, 11.595889], [-1.792754, 7.389694, 7.0], [-1.792754, 9.501035, 8.078039], [-1.792754, 9.501035, 10.51785], [-1.792754, 7.389694, 11.595889], [-0.0, 4.222682, 7.0], [-0.0, 6.334023, 8.078039], [-0.0, 6.334023, 10.51785], [-0.0, 4.222682, 11.595889], [1.792754, 1.05567, 7.0], [1.792754, 3.167012, 8.078039], [1.792754, 3.167012, 10.51785], [1.792754, 1.05567, 11.595889], [-1.792754, 13.723717, 7.0], [3.585508, 0.0, 8.078039], [3.585508, 0.0, 10.51785], [-1.792754, 13.723717, 11.595889], [5.378262, 13.723717, 7.0], [0.0, 0.0, 8.078039], [0.0, 0.0, 10.51785], [5.378262, 13.723717, 11.595889], [2.999131, 10.726706, 16.289049], [4.403802, 9.466107, 17.580209], [1.59446, 9.466107, 14.997889], [5.688262, 10.726706, 16.289049], [4.403802, 6.708952, 14.997889], [1.59446, 6.708952, 17.580209], [5.688262, 8.087529, 16.289049], [2.999131, 5.448353, 16.289049], [4.403802, 4.187754, 17.580209], [1.59446, 4.187754, 14.997889], [5.688262, 5.448353, 16.289049], [4.403802, 1.430599, 14.997889], [1.59446, 1.430599, 17.580209], [5.688262, 2.809176, 16.289049], [2.999131, 0.17, 16.289049], [-0.97446, 14.74446, 17.580209], [-3.783802, 14.74446, 14.997889], [5.688262, 0.17, 16.289049], [-0.97446, 11.987305, 14.997889], [6.972721, 11.987305, 17.580209], [0.31, 13.365882, 16.289049], [-2.379131, 10.726706, 16.289049], [-0.97446, 9.466107, 17.580209], [6.972721, 9.466107, 14.997889], [0.31, 10.726706, 16.289049], [-0.97446, 6.708952, 14.997889], [6.972721, 6.708952, 17.580209], [0.31, 8.087529, 16.289049], [8.377393, 5.448353, 16.289049], [-0.97446, 4.187754, 17.580209], [6.972721, 4.187754, 14.997889], [0.31, 5.448353, 16.289049], [9.782064, 1.430599, 14.997889], [6.972721, 1.430599, 17.580209], [0.31, 2.809176, 16.289049], [8.377393, 0.17, 16.289049], [4.403802, 14.74446, 17.580209], [1.59446, 14.74446, 14.997889], [0.31, 0.17, 16.289049], [4.403802, 11.987305, 14.997889], [1.59446, 11.987305, 17.580209], [5.688262, 13.365882, 16.289049]]}, "relaxed": {"symbols": ["S", "Ga", "Ga", "S", "S", "Ga", "Ga", "S", "S", "Ga", "Ga", "S", "S", "Ga", "Ga", "S", "S", "Ga", "Ga", "S", "S", "Ga", "Ga", "S", "S", "Ga", "Ga", "S", "S", "Ga", "Ga", "S", "S", "Ga", "Ga", "S", "S", "Ga", "Ga", "S", "S", "Ga", "Ga", "S", "S", "Ga", "Ga", "S", "S", "Ga", "Ga", "S", "S", "Ga", "Ga", "S", "S", "Ga", "Ga", "S", "Cu", "S", "S", "W", "S", "S", "Cu", "Cu", "S", "S", "W", "S", "S", "Cu", "Cu", "S", "S", "W", "S", "S", "Cu", "Cu", "S", "S", "W", "S", "S", "Cu", "Cu", "S", "S", "W", "S", "S", "Cu", "Cu", "S", "S", "W", "S", "S", "Cu"], "cell": [[10.756523, 0.0, 0.0], [-5.378262, 15.835059, 0.0], [0.0, 0.0, 24.48991]], "positions": [[3.582802, 10.562698, 7.004769], [3.584727, 12.663167, 8.063158], [3.58728, 12.656462, 10.505755], [3.584048, 10.556113, 11.564292], [5.37787, 7.395736, 7.002566], [5.379115, 9.495925, 8.058353], [5.378454, 9.493778, 10.500932], [5.38438, 7.398004, 11.555604], [7.169767, 4.228792, 7.005859], [7.170835, 6.330523, 8.06048], [7.170271, 6.331603, 10.496249], [7.176139, 4.228313, 11.531523], [8.96459, 1.060446, 7.000501], [8.965276, 3.158747, 8.056837], [8.96854, 3.155258, 10.494089], [8.955388, 1.056549, 11.547253], [0.002119, 10.56456, 7.002108], [0.00268, 12.664405, 8.059671], [0.000467, 12.658535, 10.502903], [-0.000712, 10.560924, 11.565101], [1.791562, 7.396085, 7.006351], [1.789098, 9.495921, 8.065284], [1.788685, 9.489666, 10.509879], [1.792485, 7.389393, 11.570314], [3.584871, 4.230049, 7.001251], [3.58775, 6.329141, 8.060064], [3.588105, 6.326389, 10.506672], [3.590268, 4.229008, 11.573487], [5.37614, 1.061561, 7.006103], [5.374549, 3.162782, 8.062705], [5.373192, 3.157665, 10.502994], [5.387858, 1.056429, 11.54999], [1.794666, 13.728741, 7.0], [7.173269, -0.007878, 8.056117], [7.171766, -0.012669, 10.493357], [1.793345, 13.72138, 11.551013], [7.171905, 10.563236, 7.003584], [-3.588656, 12.662632, 8.061551], [-3.588746, 12.661264, 10.504674], [7.171702, 10.567807, 11.553644], [-1.792456, 7.397395, 7.00486], [-1.789307, 9.499265, 8.060539], [-1.789234, 9.49983, 10.500707], [-1.799255, 7.40149, 11.550386], [0.000523, 4.230797, 7.003053], [-0.004175, 6.328285, 8.064256], [-0.003257, 6.322632, 10.509662], [-0.006394, 4.224975, 11.564875], [1.791428, 1.064884, 7.003275], [1.795556, 3.165188, 8.062065], [1.796694, 3.162166, 10.509851], [1.791293, 1.065977, 11.575557], [-1.793013, 13.729931, 7.004884], [3.57991, -0.004633, 8.064447], [3.579456, -0.008682, 10.510476], [-1.791629, 13.729895, 11.564751], [5.377385, 13.731531, 7.004807], [0.001764, -0.00238, 8.06314], [0.004017, -0.006671, 10.508654], [5.375101, 13.730325, 11.566236], [3.005925, 10.73125, 16.174695], [4.393767, 9.458688, 17.4855], [1.596678, 9.461185, 14.863521], [5.689081, 10.72541, 16.179357], [4.393629, 6.711779, 14.869887], [1.602722, 6.72039, 17.485959], [5.678844, 8.085679, 16.178847], [2.998517, 5.449763, 16.179459], [4.396706, 4.175821, 17.48991], [1.604942, 4.17785, 14.870482], [5.685519, 5.447955, 16.186547], [4.390994, 1.444311, 14.879338], [1.603708, 1.439712, 17.488066], [5.692031, 2.807711, 16.184224], [2.990378, 0.16861, 16.178573], [-0.981587, 14.733043, 17.486512], [-3.779654, 14.735021, 14.863247], [5.683264, 0.173968, 16.185016], [-0.975969, 11.995701, 14.864889], [-3.77672, 11.998549, 17.483425], [0.308682, 13.367437, 16.176392], [-2.372537, 10.730232, 16.176339], [-0.98207, 9.457651, 17.484343], [6.975165, 9.449156, 14.875544], [0.311659, 10.727677, 16.179154], [-0.972694, 6.711332, 14.869737], [6.978208, 6.721651, 17.486159], [0.30503, 8.087684, 16.177741], [8.378644, 5.451437, 16.181412], [-0.977313, 4.176067, 17.486514], [6.979781, 4.174111, 14.890289], [0.314586, 5.446016, 16.18285], [9.783143, 1.446124, 14.878366], [6.98061, 1.441864, 17.488602], [0.319945, 2.809559, 16.180559], [8.371309, 0.171625, 16.179045], [4.39821, 14.734968, 17.483653], [1.594282, 14.744351, 14.870837], [0.311914, 0.170033, 16.180657], [4.404077, 11.997996, 14.864821], [1.602444, 12.000135, 17.483029], [5.688034, 13.366788, 16.174468]]}}, "notes_on_the_results": {"warnings": ["One barrier is too near zero for this method to settle the type of alignment."]}, "run_times": ["r²SCAN+rVV10 relaxation of a free sheet in VASP, on 9×9 k-points (4 atoms): 364 s on 16 vCPUs (AMD EPYC).", "r²SCAN and HSE06 bands of a free sheet in VASP, on 18×18 k-points (4 atoms): 616 s on 16 vCPUs (AMD EPYC).", "r²SCAN bands of a free sheet with spin–orbit coupling in VASP, on 36×36 k-points (4 atoms): 1,015 s on 16 vCPUs (AMD EPYC).", "r²SCAN+rVV10 relaxation of a free sheet in VASP, on 6×6 k-points (7 atoms): 570 s on 16 vCPUs (AMD EPYC).", "r²SCAN and HSE06 bands of a free sheet in VASP, on 10×10 k-points (7 atoms): 1,432 s on 16 vCPUs (AMD EPYC).", "r²SCAN bands of a free sheet with spin–orbit coupling in VASP, on 20×20 k-points (7 atoms): 1,313 s on 16 vCPUs (Intel Xeon).", "r²SCAN+rVV10 search for the stack's spacing in VASP, on 2×2 k-points (102 atoms): 6,793 s on 60 vCPUs (AMD EPYC).", "r²SCAN+rVV10 relaxation of the stack in VASP, on 2×2 k-points (102 atoms): 4,088 s on 60 vCPUs (AMD EPYC).", "r²SCAN+rVV10 energy and dipole of the stack in VASP, on 2×2 k-points (102 atoms): 1,153 s on 60 vCPUs (AMD EPYC).", "r²SCAN+rVV10 energy and dipole of the stack's lower sheet in VASP, on 2×2 k-points (60 atoms): 1,221 s on 60 vCPUs (AMD EPYC).", "r²SCAN+rVV10 energy and dipole of the stack's upper sheet in VASP, on 2×2 k-points (42 atoms): 528 s on 60 vCPUs (AMD EPYC)."]}